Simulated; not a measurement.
{"formula": "Cs2PdI2Cl4", "space_group": "I4/mmm", "property": "orbital make-up of the electronic states", "method": {"name": "r²SCAN+rVV10, with Löwdin's projections of the states", "program": "our DFT code", "known_error": "In our tests on 61 crystals, our DFT code and VASP agreed within 0.05 eV on a centre and 1 point on a share nine times in ten, but another choice of orbitals often changes a share by 10 to 60% of itself, and typically moves a centre by 0.1 eV, or by 0.3 for an early metal's d and 0.7 for a metal's p."}, "notes": ["Our DFT code projects the states on free atoms' orbitals, made orthogonal by Löwdin's method, and our own script averages over energy, so counts and shares are approximate.", "A shell's centre is the mean energy of the middle 80% of its filled states, over all its element's atoms, and its marks are the means around their 10% and 90% points. Its count includes its share of the bonds, so a formally empty shell has one too.", "Energies are from the valence-band top, and states are counted down to −12 eV, or −17 for Cs 5p, I 5p and Cl 3p. A shell may have gaps between its marks, so its centre is a mean and needn't be a level. Weight in a distant band can pull a mark far out, and the centre too.", "The shares of the highest filled and the lowest empty state are means over any states that are degenerate with them. Those within 0.3 eV can differ, since a flatter band nearby can outweigh that state.", "The rest of the states lies in shells that aren't named, such as most elements' outer s, or in no orbital, as between the atoms. Most metals' empty p shells aren't projected on, so their neighbours' counts and shares take in part of that weight.", "The empty d shell of Cs isn't projected on, so the other atoms' shares take in part of that weight.", "These states are calculated without spin–orbit coupling, which would split Cs 5p and I 5p.", "The remaining notes are on the crystal's structure and ground state.", "With spin–orbit coupling a gap in r²SCAN+rVV10 is usually too narrow, so it needn't be nearer the real one than the gap without."], "caution": "The crystal's structure or ground state is in some doubt; see the notes after the results.", "values": {"filled_shells": {"Cs 5p": {"electrons_per_atom": 6.0, "centre_eV": -7.01, "lower_mark_eV": -7.2, "upper_mark_eV": -6.8}, "Pd 4d": {"electrons_per_atom": 8.6, "centre_eV": -2.57, "lower_mark_eV": -4.6, "upper_mark_eV": -0.7}, "I 5p": {"electrons_per_atom": 5.1, "centre_eV": -1.57, "lower_mark_eV": -4.2, "upper_mark_eV": -0.2}, "Cl 3p": {"electrons_per_atom": 5.5, "centre_eV": -2.27, "lower_mark_eV": -4.4, "upper_mark_eV": -0.8}}, "shares_within_0.3_eV_of_the_valence_band_top_percent": {"I 5p": 67, "Cl 3p": 21, "Pd 4d": 10, "the rest": 2}, "shares_within_0.3_eV_of_the_conduction_band_bottom_percent": {"I 5p": 82, "Cl 3p": 9, "Pd 4d": 3, "the rest": 6}, "shares_of_the_highest_filled_state_percent": {"I 5p": 73, "Cl 3p": 26, "Pd 4d": 1}, "shares_of_the_lowest_empty_state_percent": {"I 5p": 87, "Cl 3p": 6, "the rest": 7}}, "structure": {"cell": {"a": 8.082, "c": 8.817}, "sites": [["Cs", "4d", 0, 0.5, 0.25], ["Pd", "2a", 0, 0, 0], ["I", "4e", 0, 0, 0.3391], ["Cl", "8h", 0.2026, 0.2026, 0]], "relaxed_in": "r²SCAN+rVV10", "starting_structure": "a measured one from the Crystallography Open Database"}, "ground_state": {"method": "r²SCAN+rVV10", "program": "our DFT code", "energy_above_hull_meV_per_atom": 0, "magnetic_order": "none"}, "notes_on_the_results": {"notes": ["The highest energy at which Cs 5p holds most of the states is −6.78 eV, and the next band begins 1.95 eV above that.", "The remaining notes are on the crystal's structure and ground state.", "In our tests on compounds of Rh, Ir, Pd, Pt or Au with oxygen or a halogen, so narrow a gap in r²SCAN+rVV10 was typically 45 to 65% narrower than HSE06's, which may itself be too wide."]}, "run_times": {"this_property": ["Our DFT code, r²SCAN+rVV10 single point with density of states (9 atoms, 5×5×5 k-mesh, 10×10×10 k-mesh for the density of states): 16 s on 16 vCPUs (AMD EPYC)."]}}